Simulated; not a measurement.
{"formula": "Cs3AcSb2O6", "space_group": "P-3m1", "property": "electric field gradients and quadrupole couplings", "method": {"name": "r²SCAN+rVV10", "program": "dft", "known_error": "In our tests on 74 crystals, 83 quadrupole couplings of various elements lay typically 10% from the measured ones, and within 25% four times in five, though small ones can be far off."}, "notes": ["The gradients are for atoms at rest. Vzz is the tensor's principal value of largest size. A coupling is the size of eQVzz/h, for the isotope's tabulated quadrupole moment Q (Stone, IAEA, INDC(NDS)-0833, 2021). A site's number counts its element's sites in the structure's order.", "Spin–orbit coupling is left out, which can move the gradients at and beside Sb. In our tests it moved some heavy elements' by next to nothing, and Bi's in Bi₂Se₃ by over half.", "We haven't compared a gradient at Ac with measurement, so the known error doesn't cover it.", "The remaining notes are on the crystal's structure and ground state.", "The gap in r²SCAN+rVV10 is typically 20 to 30% too narrow, by our tests."], "structure": {"cell": {"a": 6.439, "c": 7.886}, "sites": [["Cs", "1a", 0, 0, 0], ["Cs", "2d", "1/3", "2/3", 0.3362], ["Ac", "1b", 0, 0, 0.5], ["Sb", "2d", "1/3", "2/3", 0.8031], ["O", "6i", 0.1805, 0.8195, 0.6857]], "relaxed_in": "r²SCAN+rVV10", "starting_structure": "a calculated one from the Alexandria database"}, "values": {"sites": {"Cs1": {"Vzz_1e21_V_per_m2": -12.7, "asymmetry": 0.0, "isotope": "133Cs", "quadrupole_coupling_size_MHz": 1.06, "highest_NQR_line_MHz": 0.226}, "Cs2": {"Vzz_1e21_V_per_m2": 6.6, "asymmetry": 0.0, "isotope": "133Cs", "quadrupole_coupling_size_MHz": 0.547, "highest_NQR_line_MHz": 0.117}, "Ac": {"Vzz_1e21_V_per_m2": -3.69, "asymmetry": 0.0}, "Sb": {"Vzz_1e21_V_per_m2": -29.7, "asymmetry": 0.0, "Vzz_axis": "along c", "isotope": "121Sb", "quadrupole_coupling_size_MHz": 390, "highest_NQR_line_MHz": 117}, "O": {"Vzz_1e21_V_per_m2": 7.46, "asymmetry": 0.1, "isotope": "17O", "quadrupole_coupling_size_MHz": 4.61, "highest_NQR_line_MHz": 1.38}}}, "ground_state": {"method": "r²SCAN+rVV10", "program": "dft", "energy_above_hull_meV_per_atom": 0, "magnetic_order": "none"}, "notes_on_the_results": {"notes": ["By Löwdin's projections, Sb's p orbital along the axis of Vzz holds 0.97 electrons, and the two across it 0.58 each on average. These counts move charge from anions to cations, so they compare only between sites with like neighbours, and to about 0.03 electron. In our tests such counts followed large changes of a gradient, but not always those of about 10%."]}, "run_times": {"this_property": ["r²SCAN+rVV10 single point with electric field gradients (12 atoms, 144 k-points): 31 s on 4 vCPUs (Intel Xeon).", "r²SCAN+rVV10 single point (12 atoms, 144 k-points): 40 s on 4 vCPUs (Intel Xeon).", "Together these used 4.7 vCPU-minutes."]}}